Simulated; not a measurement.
{"formula": "Li3FeN2", "space_group": "Ibam", "property": "orbital make-up of the electronic states", "method": {"name": "r²SCAN, with Löwdin's projections of the states", "program": "our DFT code", "known_error": "In our tests on 61 crystals, our DFT code and VASP agreed within 0.05 eV on a centre and 1 point on a share nine times in ten, but another choice of orbitals often changes a share by 10 to 60% of itself, and typically moves a centre by 0.1 eV, or by 0.3 for an early metal's d and 0.7 for a metal's p."}, "notes": ["Our DFT code projects the states on free atoms' orbitals, made orthogonal by Löwdin's method, and our own script averages over energy, so counts and shares are approximate.", "A shell's centre is the mean energy of the middle 80% of its filled states, over all its element's atoms, and its marks are the means around their 10% and 90% points. Its count includes its share of the bonds, so a formally empty shell has one too.", "What a shell has below the lowest energy that is counted, as in the 2s bands of N, O and F, is left out, so its count can be short.", "Energies are from the valence-band top, and states are counted down to −12 eV. A shell may have gaps between its marks, so its centre is a mean and needn't be a level. Weight in a distant band can pull a mark far out, and the centre too.", "The shares of the highest filled and the lowest empty state are means over any states that are degenerate with them. Those within 0.3 eV can differ, since a flatter band nearby can outweigh that state.", "The rest of the states lies in shells that aren't named, such as most elements' outer s, or in no orbital, as between the atoms. Most metals' empty p shells aren't projected on, so their neighbours' counts and shares take in part of that weight.", "The remaining notes are on the crystal's structure and ground state.", "r²SCAN can choose the wrong magnetic order, or give one to a crystal that really has none."], "caution": "The crystal's structure or ground state is in some doubt; see the notes after the results.", "values": {"filled_shells": {"Fe 3d": {"electrons_per_atom": 6.2, "centre_eV": -3.37, "lower_mark_eV": -5.1, "upper_mark_eV": -0.7}, "N 2p": {"electrons_per_atom": 4.6, "centre_eV": -2.93, "lower_mark_eV": -4.9, "upper_mark_eV": -0.6}}, "shares_within_0.3_eV_of_the_valence_band_top_percent": {"N 2p": 61, "Fe 3d": 33, "the rest": 6}, "shares_within_0.3_eV_of_the_conduction_band_bottom_percent": {"Fe 3d": 75, "N 2p": 19, "the rest": 6}, "shares_of_the_highest_filled_state_percent": {"N 2p": 69, "Fe 3d": 26, "the rest": 5}, "shares_of_the_lowest_empty_state_percent": {"Fe 3d": 75, "N 2p": 13, "the rest": 12}}, "structure": {"cell": {"a": 4.828, "b": 9.579, "c": 4.758}, "sites": [["Li", "4a", 0, 0, 0.25], ["Li", "8g", 0, 0.2409, 0.25], ["Fe", "4b", 0.5, 0, 0.25], ["N", "8j", 0.2253, 0.3851, 0]], "relaxed_in": "r²SCAN", "starting_structure": "a calculated one from the Materials Project"}, "ground_state": {"method": "r²SCAN", "program": "our DFT code", "energy_above_hull_meV_per_atom": 0, "magnetic_order": "antiferromagnetic"}, "notes_on_the_results": {"notes": ["The remaining notes are on the crystal's structure and ground state.", "The crystal's relaxation began in space group C2/m with 12 atoms in the primitive cell, and ended within 0.03 Å of the higher symmetry of space group Ibam.", "Without a U, the gap in r²SCAN of a compound with moments on an open d shell can be several times too narrow."]}, "run_times": {"this_property": ["Our DFT code, r²SCAN single point with density of states (24 atoms, 6×6×6 k-mesh, 13×13×13 k-mesh for the density of states, spin-polarised): 1.7 min on 16 vCPUs (AMD EPYC)."]}}